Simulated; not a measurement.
{"material": "amorphous As₂₁Sb₉S₅₆Se₁₄", "family": "chalcogenide glasses", "design": {"Ge": 0, "As": 21, "Sb": 9, "Si": 0, "Ga": 0, "chalcogens": {"S": 80, "Se": 20}}, "nominal_atomic_percent": {"As": 21, "Sb": 9, "S": 56.0, "Se": 14.0}, "method": "One small cell of this glass, which a learned potential quenched from the melt. r²SCAN-D3 in the DFT code relaxed the atoms without spin, in a cell whose volume the potential had set, and HSE06 was run on the result. A gap lies between a cell's highest filled and lowest empty levels at Γ. The gap without tail states leaves about four orbitals per hundred atoms out of each band. The formation energy is from the elements' crystals, with no correction. The quench is many orders of magnitude faster than any real melt's, and the glass has no hydrogen or pores, so a deposited film may be denser or lighter. This composition may crystallise or unmix when it is really melted. In tests r²SCAN-D3 lowered the potential's resting cells by 20 to 75 meV/atom, so the potential's structures are approximate. No glass with Sb and without Ge was compared with measurements. In such selenides this potential has given Sb four Se at 2.72 Å, where measured Ge–Ga–Sb–Se glasses have three at 2.58 Å, so this network may be its artefact.", "check_against_measurements": "None of these values has been checked against measurements.", "atoms_in_the_cell": {"As": 17, "S": 45, "Sb": 7, "Se": 11}, "shows_crystalline_order": false, "formation_energy_ev_per_atom": -0.025, "relaxation": {"converged": true, "steps": 24, "energy_change_ev": -3.974, "largest_force_left_ev_per_angstrom": 0.051}, "structure_from_the_learned_potential": {"cubic_cell_side_angstrom": 13.052, "positions_angstrom": {"As": [[12.01, 1.516, 7.888], [11.853, 10.435, 7.206], [0.686, 9.564, 0.886], [3.436, 10.205, 2.758], [4.823, 1.329, 4.46], [12.307, 2.423, 2.267], [8.359, 10.988, 6.728], [12.877, 6.193, 3.835], [10.127, 3.684, 11.115], [11.641, 12.278, 1.026], [11.422, 5.185, 0.584], [4.939, 0.516, 9.745], [1.497, 1.976, 4.683], [6.338, 9.362, 4.172], [6.226, 10.461, 10.86], [5.202, 3.978, 11.342], [4.642, 1.698, 0.984]], "S": [[2.596, 8.171, 3.291], [6.555, 1.824, 8.51], [6.759, 10.373, 2.181], [8.448, 10.788, 10.56], [4.628, 4.408, 2.647], [13.01, 1.634, 9.925], [8.623, 5.176, 10.204], [6.138, 1.151, 2.592], [8.6, 7.612, 0.195], [3.273, 2.97, 8.169], [11.468, 11.032, 9.376], [6.341, 8.301, 10.252], [12.686, 9.514, 4.525], [2.542, 9.269, 12.557], [9.519, 4.003, 0.284], [4.44, 12.609, 0.138], [5.949, 5.7, 12.595], [2.883, 0.474, 3.659], [1.541, 11.243, 2.087], [5.421, 12.355, 5.374], [3.253, 0.925, 8.243], [11.938, 5.003, 11.429], [3.224, 12.885, 11.624], [8.468, 9.46, 5.043], [6.62, 7.237, 3.452], [0.815, 11.524, 7.066], [9.329, 7.918, 8.146], [8.353, 0.972, 9.105], [11.265, 4.713, 4.575], [4.152, 8.067, 6.987], [5.994, 5.351, 7.702], [7.409, 12.799, 5.677], [6.02, 4.498, 5.841], [12.61, 10.939, 12.531], [4.162, 9.344, 0.707], [1.159, 6.075, 5.625], [11.467, 7.91, 4.488], [10.394, 10.415, 1.901], [9.651, 5.527, 3.545], [6.216, 2.312, 12.507], [8.608, 4.096, 2.752], [10.118, 0.013, 12.548], [0.26, 8.008, 8.128], [0.065, 1.266, 0.57], [12.874, 3.475, 7.16]], "Sb": [[8.779, 8.341, 10.639], [1.118, 3.741, 9.234], [8.641, 11.817, 2.825], [4.676, 6.114, 4.43], [0.837, 11.493, 9.545], [3.852, 5.841, 0.813], [1.776, 8.473, 5.811]], "Se": [[9.752, 2.453, 8.149], [8.32, 0.329, 0.678], [9.721, 5.76, 8.334], [1.33, 3.563, 2.84], [2.954, 3.975, 12.248], [10.433, 12.041, 6.089], [1.444, 8.889, 9.671], [10.737, 7.547, 0.564], [12.445, 0.915, 4.182], [5.271, 11.377, 8.827], [3.904, 6.105, 7.966]]}}, "structure_relaxed_by_dft": {"cubic_cell_side_angstrom": 13.052, "positions_angstrom": {"As": [[12.536, 1.299, 8.081], [11.711, 10.453, 7.318], [0.745, 9.474, 1.006], [3.456, 10.442, 2.738], [4.965, 1.722, 4.305], [12.39, 2.362, 1.844], [8.454, 11.278, 6.839], [12.443, 6.099, 3.597], [9.671, 3.563, 10.652], [11.703, 12.035, 1.081], [11.377, 5.064, 0.147], [4.852, 0.096, 10.088], [1.596, 2.362, 4.463], [6.415, 9.307, 4.421], [6.638, 10.193, 10.946], [4.971, 4.556, 11.528], [4.77, 1.958, 0.921]], "S": [[2.682, 8.527, 3.62], [7.094, 1.382, 7.805], [6.829, 10.008, 2.29], [8.71, 10.818, 10.226], [4.628, 4.53, 2.901], [0.209, 1.474, 10.226], [8.166, 4.727, 9.521], [6.301, 1.352, 2.511], [9.101, 7.791, 12.69], [3.469, 2.821, 8.882], [11.732, 11.273, 9.462], [6.895, 8.072, 10.266], [12.339, 9.214, 4.52], [2.538, 8.911, 12.691], [9.151, 4.615, 0.43], [4.688, 12.822, 0.253], [5.413, 6.323, 12.869], [3.065, 0.862, 3.525], [1.626, 11.354, 1.875], [5.554, 12.758, 5.385], [3.431, 0.819, 8.442], [11.309, 5.078, 10.881], [3.332, 12.908, 11.772], [8.556, 9.978, 5.05], [6.831, 7.162, 3.993], [0.873, 11.017, 7.052], [8.892, 7.69, 7.495], [8.651, 0.886, 8.938], [11.176, 4.392, 4.505], [3.454, 8.517, 7.16], [5.721, 6.095, 7.747], [7.406, 0.364, 5.882], [5.51, 4.541, 6.409], [12.563, 10.578, 12.492], [4.197, 9.371, 0.799], [1.057, 5.977, 5.161], [11.115, 7.626, 4.722], [10.29, 10.466, 1.893], [9.285, 4.64, 3.749], [6.169, 2.796, 12.392], [9.075, 3.419, 2.099], [10.258, 0.418, 0.014], [12.935, 7.709, 8.062], [0.331, 1.336, 0.279], [0.049, 3.381, 7.455]], "Sb": [[9.383, 8.409, 10.205], [1.211, 3.647, 9.67], [8.41, 11.87, 2.594], [4.665, 6.165, 4.721], [1.109, 10.944, 9.617], [3.439, 5.974, 1.202], [1.265, 8.32, 5.922]], "Se": [[10.271, 2.365, 8.315], [8.183, 12.711, 0.11], [9.558, 5.713, 7.903], [1.174, 3.851, 2.583], [2.814, 4.066, 12.542], [10.525, 12.334, 6.207], [1.08, 8.305, 9.777], [11.115, 7.449, 0.399], [12.78, 0.986, 4.045], [5.075, 10.92, 9.16], [3.763, 6.814, 8.523]]}}, "run_times": ["a learned potential's quench at 0.5 K/ps in LAMMPS, 4 melts to a run, 4 runs (400 atoms): 4,564 to 4,635 s each on 4 vCPUs (Intel Xeon).", "a learned potential's quench of 6 small cells in LAMMPS (80 atoms): 272 s on 4 vCPUs (AMD EPYC).", "r²SCAN-D3 relaxation, 6 runs (79 to 81 atoms): 112 to 222 s each on 16 vCPUs (AMD EPYC, Intel Xeon).", "r²SCAN-D3 single point, 6 runs (79 to 81 atoms): 8 to 11 s each on 16 vCPUs (AMD EPYC, Intel Xeon).", "HSE06 single point, 6 runs (79 to 81 atoms): 18 to 44 s each on 16 vCPUs (AMD EPYC, Intel Xeon)."]}